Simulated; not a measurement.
{"formula": "Rb2PtI4Br2", "space_group": "I4/mmm", "property": "band gap", "method": {"name": "HSE06, without phonons or spin–orbit coupling, but for the values that name the coupling", "program": "dft", "known_error": "In our tests on nine compounds of Pd, Pt or Ir without moments, none an oxide, fluoride or chloride, HSE06 missed the measured gap by 0.3 eV on average, either way."}, "notes": ["The change that spin–orbit coupling makes to the gap is from HSE06 made self-consistent with it.", "Coordinates of k are in the reciprocal axes of the conventional cell."], "values": {"band_gap_eV": 1.03, "gap_type": "indirect", "valence_top_at": "Γ", "conduction_bottom_at": "zone-boundary point k = (0.5, 0.5, 0)", "least_direct_gap_eV": 1.15, "least_direct_gap_at": "zone-boundary point k = (0, 0, 1)", "band_gap_with_spin_orbit_eV": 0.97, "least_direct_gap_with_spin_orbit_eV": 1.19}, "structure": {"cell": {"a": 7.81, "c": 10.7}, "sites": [["Rb", "4d", 0, 0.5, 0.25], ["Pt", "2a", 0, 0, 0], ["I", "8h", 0.2428, 0.2428, 0], ["Br", "4e", 0, 0, 0.2332]], "relaxed_in": "r²SCAN+rVV10", "starting_structure": "a calculated one from the Alexandria database"}, "ground_state": {"method": "r²SCAN+rVV10", "program": "dft", "energy_above_hull_meV_per_atom": 8, "band_gap_eV": 0.45, "band_gap_with_spin_orbit_eV": 0.41, "magnetic_order": "none"}, "notes_on_the_results": {"notes": ["The coupling changes the ground state's gap by at most a third, and on average narrows its direct gaps by under a third of the least one, so the bands are taken not to be inverted by it."]}, "run_times": {"this_property": ["HSE06 single point with band energies, 2 runs (9 atoms, bands at 3 k-points): 13 s (3×3×3 k-mesh) and 20 s (75 k-points) on 16 vCPUs (AMD EPYC).", "HSE06+SOC single point with band energies (9 atoms, 75 k-points, bands at 2 k-points): 2.2 min on 32 vCPUs (AMD EPYC).", "Together these used 81 vCPU-minutes."]}}